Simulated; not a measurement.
{"material": "amorphous Ni₅₀Zr₅₀", "nominal_atomic_percent": {"Ni": 50.0, "Zr": 50.0}, "how_its_cells_were_made": "The learned potential PET-MAD-S 1.6 cooled 6 melts of about 100 atoms (starting temperature 1800 to 2100 K) at 14 to 16 K/ps, with its pressure corrected to DFT's, to 45% of their starting temperature, and then to 300 K in a few ps. VASP, in r²SCAN at one k-point, without spin, then relaxed each glass's atoms and volume at 0 K. So fast a quench leaves more disorder than a real glass has, and the composition may really crystallise or unmix.", "cells": 6, "density": {"method": "The volume that VASP's r²SCAN gave after the learned potential's quench.", "known_error": "Against 31 measured amorphous metals it was 3% high on average, and its root-mean-square error in a change was 9%.", "g_per_cm3": 7.53}, "resistivity": {"method": "Calculated by the Kubo–Greenwood formula, in r²SCAN without spin, by our plane-wave PAW DFT code, at 500 eV on a shifted 3×3×3 mesh. The formula's delta function is broadened to a half-width of 0.1 eV at 1/e of its height. The cells' conductivities are averaged over the axes and then over the cells. The structure is VASP's relaxed one, with no thermal motion, so the temperature enters only by the Fermi function. Spin–orbit coupling, localisation beyond the cell, and a real sample's impurities, voids and surfaces are left out.", "known_error": "It narrowly missed our bar on 93 measured amorphous metals with under 40% of Mn, Fe and Co. It was about 10% low on average, and the root-mean-square error of the logarithm was 26% (32% among films), against 53% for one constant. By a split made afterwards, the 71 that are based on transition metals give 21% against 28%, with 83% of clearly different pairs in the right order, where our bar is 85%. All ten that measure over 300 µΩ cm came out at 0.4 to 0.7 of that. Only one of the 93 held nitrogen, and none was a boride or phosphide of an early transition metal.", "numerical_tests": "In tests on other cells, a 4×4×4 mesh moved seven resistivities by −2 to +7%. In PBEsol, 200 atoms moved three glasses' by about 1%, and raised a better conductor's by 19%. Our own sum on VASP's matrix elements agreed within 3% in three cells, in r²SCAN and PBEsol.", "cautions": ["Some of these results are doubtful; see the notes after them."], "at_300_k_microohm_cm": 170.0, "its_standard_error_over_the_cells": 3.0, "by_cell_microohm_cm": {"1": 177.0, "2": 165.0, "3": 168.0, "4": 169.0, "5": 162.0, "6": 177.0}, "at_other_broadenings_microohm_cm": {"0.05 eV": 174.0, "0.2 eV": 166.0, "0.4 eV": 162.0}, "notes_on_the_results": {"cautions": ["In cell 1, the program found no broadening at which the conductivity is level at 300 K.", "Among the checked alloys that were calculated at 100 to 200 µΩ cm, one constant did as well as this method (22%), so a small difference from another such alloy may not be real."]}}, "thermal_conductivity": {"method": "The electrons' part is from the same Kubo–Greenwood sums, in r²SCAN without spin, by our plane-wave PAW DFT code. The vibrations' part is by the harmonic theory of Allen and Feldman, in r²SCAN without spin, by our plane-wave PAW DFT code. That relaxed the atoms of cells 1 and 2 again, and found the force constants by perturbation theory, at 500 eV and Γ with the levels smeared by 0.2 eV. They were interpolated to 4×4×4 wavevectors, and the theory's delta function was given a standard deviation of 0.5 to 0.51 meV. The structure is frozen at every temperature. Anharmonicity and the long free paths of sound waves are left out.", "known_error": "It failed our check on 17 totals from laboratories, with a root-mean-square error of the logarithm of 44%, against 42% for a guess from one resistivity for all. Without one paper's three Fe–Sn films, whose values are indirect, those are 27 and 39%. By a split made afterwards, the seven non-magnetic ones, all bulk glasses of Zr or Pd, give 9 and 15%, but are too few to judge by. The electrons' part has the resistivity's error. In five non-magnetic glasses the vibrations' part was 0.4 to 0.8 of what the measured total leaves after the Wiedemann–Franz law. Only room temperature was compared.", "total_at_300_k_w_per_m_k": 5.0, "electrons_part_at_300_k_w_per_m_k": 4.35, "their_lorenz_number_v2_per_k2": 2.46e-08, "vibrations_part_at_300_k_w_per_m_k": 0.65, "total_by_temperature_w_per_m_k": {"100 K": 1.96, "150 K": 2.76, "200 K": 3.51, "250 K": 4.26, "300 K": 5.0, "400 K": 6.47, "500 K": 7.95, "600 K": 9.43}}, "thermopower": {"method": "The same Kubo–Greenwood sums, in r²SCAN without spin, by our plane-wave PAW DFT code.", "known_error": "It isn't converged in the mesh or the broadening, and halving or doubling that flipped its sign in about a third of 270 alloys. In three papers' nine glasses, eight of them based on Ca or Ga, its sign was right, and its root-mean-square error was 4 µV/K, against 6 for guessing zero. It didn't follow their changes with composition.", "at_300_k_microvolt_per_k": 2.3, "its_standard_error_over_the_cells": 1.0, "at_other_broadenings_microvolt_per_k": {"0.05 eV": 1.8, "0.2 eV": 1.7}}, "density_of_states": {"method": "Our sums over the same levels, in r²SCAN without spin, by our plane-wave PAW DFT code, each broadened by exp(−x²/s²) with s = 0.15 eV, and counting both spins.", "known_error": "It wasn't checked against measurements. A measured Sommerfeld coefficient is larger than the bare one, by the electrons' coupling to vibrations and spins.", "at_the_fermi_level_per_ev_and_atom": 0.85, "bare_sommerfeld_coefficient_mj_per_k2_and_mole_of_atoms": 2.0, "by_depth_below_the_fermi_level_per_ev_and_atom": {"0.5 eV": 0.92, "1 eV": 0.99, "1.5 eV": 1.77, "2 eV": 2.2, "2.5 eV": 2.36, "3 eV": 2.04, "3.5 eV": 1.54, "4 eV": 0.69, "4.5 eV": 0.39, "5 eV": 0.25, "5.5 eV": 0.17, "6 eV": 0.11, "6.5 eV": 0.09, "7 eV": 0.06, "7.5 eV": 0.01, "8 eV": 0.0}}, "thermodynamics": {"method": "Our harmonic sums over the modes of cells 1 and 2, in r²SCAN without spin, by our plane-wave PAW DFT code, at constant volume and with no part for electrons or spins.", "known_error": "They weren't checked against measurements. They leave out anharmonicity, expansion, the glass transition and the configurational entropy.", "heat_capacity_j_per_g_k": {"100 K": 0.225, "150 K": 0.275, "200 K": 0.298, "250 K": 0.31, "300 K": 0.317, "400 K": 0.323, "500 K": 0.327, "600 K": 0.329}, "vibrational_entropy_at_300_k_j_per_k_and_mole_of_atoms": 36.0, "zero_point_energy_mev_per_atom": 28.2}, "run_times": ["r²SCAN ground state and Kubo–Greenwood sums in our DFT code, 6 runs (100 atoms): 327 to 372 s each on 16 vCPUs (AMD EPYC).", "r²SCAN relaxation, perturbation theory and Allen–Feldman sums in our DFT code, 2 runs (100 atoms): 904 to 1,024 s each on 16 vCPUs (AMD EPYC)."]}